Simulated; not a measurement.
{"formula": "K2CoF6", "space_group": "Fm-3m", "property": "magnetic ground state among collinear orders", "method": {"name": "r²SCAN+U (U = 2.3 eV on Co)", "program": "dft", "known_error": "On oxides and halides with a U in our tests, it told rightly whether a magnet has a net moment or is an antiferromagnet in 158 of 184, missed measured ordered moments by 0.3 μB on average, and gave an order to 10 of 11 that really have none. Its competing phases and elements may have used any of our builds. Put on one zero, their energies agreed within 0.13 meV per atom in nine of ten, but about one magnetic run in fifty ended in another state."}, "notes": ["The moments are spins alone, and a site's is that within a sphere whose radius is about 0.4 of its atom's shortest bond.", "In our tests on five chlorides and bromides, the gap in r²SCAN with a U was up to 1.5 eV too narrow. We have tested no fluoride, whose gap may be several eV too narrow.", "With a U, an order of the d orbitals can distort a crystal far more than it really does."], "caution": "Some of these results are doubtful; see the notes after them.", "values": {"magnetic_order": "ferromagnetic", "kind_of_order_is_decided_in_this_method": false, "net_moment_μB_per_formula_unit": 1.0, "magnetisation_T": 0.089, "site_moments_μB": {"Co": 0.91}, "list_of_orders": [{"order": "spins opposed in 2/3 of the Co–Co pairs at 5.70 Å", "energy_meV_per_magnetic_atom": -0.1}, {"order": "spins opposed in half of the Co–Co pairs at 5.70 Å", "energy_meV_per_magnetic_atom": -0.1}, {"order": "parallel spins", "energy_meV_per_magnetic_atom": 0}, {"order": "no moments", "energy_meV_per_magnetic_atom": 929}]}, "structure": {"cell": {"a": 8.063}, "sites": [["K", "8c", 0.25, 0.25, 0.25], ["Co", "4a", 0, 0, 0], ["F", "24e", 0.2216, 0, 0]], "relaxed_in": "r²SCAN+U (U = 2.3 eV on Co)", "starting_structure": "a calculated one from the Materials Project"}, "ground_state": {"method": "r²SCAN+U", "program": "dft", "energy_above_hull_meV_per_atom": 0}, "notes_on_the_results": {"notes": ["By their coarse meshes of k-points, the list's energies can be several meV off.", "The lowest orders that were compared lie within 1 meV per magnetic atom of each other, so in this method the crystal would order only below about 10 K, if at all, unless other pairs of spins couple more strongly.", "The crystal's relaxation began in space group I4/mmm with 9 atoms in the primitive cell, and ended within 0.03 Å of the higher symmetry of space group Fm-3m.", "The magnetic order is undecided, since the lowest states are too close to rank with confidence. One of them has opposed spins and no net moment, and the values are for another.", "No state is clearly lower than this one, of those found from seven collinear starts. The list's distances and energies, per Co, are from rougher runs with fewer k-points, on the structure relaxed from parallel spins. With the two compared states relaxed and with the full k-points, the best other state lies 0.1 meV per Co lower. That is so slight that parallel spins are shown by convention. The gap depends on the order: in r²SCAN+U and on the same k-points, another state, with opposed spins and no net moment, has a gap that is 0.07 eV wider. In the list, the state at +929 is a metal.", "The electrons with a U may settle in several states, and this is the lowest that a search found in this cell. The orbitals with a U have less symmetry than the starting structure, and the atoms were free to follow. With parallel spins, the high-spin state, with moments of up to 3.4 μB, lies 76 meV per atom higher."]}}